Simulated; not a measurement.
{"formula": "LaCuSe2", "space_group": "P2_1/c", "property": "self-trapping of a carrier as a small polaron", "of": {"carrier": "electron"}, "method": {"name": "r²SCAN supercell at one k-point, searched from several distortions in PBEsol, with the carrier's self-interaction avoided by taking its energy from an orbital of the distorted, neutral cell and its forces from a run with a twentieth of it", "program": "VASP 6.6.1, with our DFT code for the permittivities", "known_error": "In 34 cases in oxides and halides, of which only three were free holes, it agreed with measurement on whether a carrier traps itself."}, "notes": ["The remaining notes are on the crystal's structure and ground state.", "r²SCAN puts Cu's and Ag's filled d levels too high, so such a compound's gap is typically 0.6 to 1.1 eV too narrow, and can close."], "structure": {"cell": {"a": 6.853, "b": 7.596, "c": 7.24, "beta": 97.26}, "sites": [["La", "4e", 0.191, 0.0503, 0.2999], ["Cu", "4e", 0.4314, 0.6571, 0.452], ["Se", "4e", 0.0901, 0.7249, 0.4985], ["Se", "4e", 0.4088, 0.1144, 0.7229]], "relaxed_in": "r²SCAN", "starting_structure": "a measured one from the Crystallography Open Database"}, "values": {"trapping_energy_eV": 0.0}, "ground_state": {"method": "r²SCAN", "program": "our DFT code", "energy_above_hull_meV_per_atom": 0, "magnetic_order": "none"}, "notes_on_the_results": {"notes": ["The supercell has 48 atoms, and its images lie 10.2 Å apart. In that cell, at one mean-value k-point, away from Γ, VASP relaxed three starting distortions with PBEsol, in which none bound the electron, and then the likeliest of them with r²SCAN. In r²SCAN, at that k-point, the undistorted cell's lowest empty orbital is 50% on La, 28% on Cu and 22% on Se, counting only what lies within spheres about the atoms, which would miss much of it if it is s-like.", "No self-trapped electron was found. From the likeliest starting structure it spread too far to count as localised in both functionals, even when the forces that it exerts on the atoms were artificially increased. So the trapping energy is given as 0. A large polaron, wider than the cell, isn't ruled out.", "A starting distortion around a single atom was calculated for La and Cu, and for no other element. Much of the conduction-band bottom lies on La, whose 4f levels r²SCAN puts too low, so the result is less certain than usual."]}, "run_times": {"this_property": ["Our DFT code, r²SCAN single point (16 atoms, 36 k-points): 19 s on 4 vCPUs (AMD EPYC).", "Our DFT code, r²SCAN DFPT Γ-point phonons, permittivity and Born charges with their ground state (16 atoms, 60 k-points, further k-points of its own for the field's response): 4.2 min on 16 vCPUs (AMD EPYC)."]}}